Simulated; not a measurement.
{"formula": "PbOsBr6", "space_group": "C2/c", "property": "Mössbauer parameters", "of": {"nucleus": "189Os"}, "method": {"name": "r²SCAN+rVV10", "program": "dft", "known_error": "These runs use the DFT code's usual PAW data, as the ground state did."}, "notes": ["The parameters are for atoms at rest. Velocities are for the γ ray of 36.2 keV. The coupling is eQVzz, for the ground level's tabulated quadrupole moment Q of +860 mb (Stone, IAEA, INDC(NDS)-0833, 2021).", "The hyperfine field rests on the calculated magnetic order, leaves out its orbital and dipolar parts, which can be as large, and isn't given as a value. It has hardly been tested at this nucleus, and may be several times off.", "The isomer shift is against a source of ¹⁸⁹Ir, from the density at the nucleus by a straight line that is fitted to the measured shifts of 5 sites. So few sites, none of them in an alloy, make the known error itself unsure, and three of them are complex ions, which we calculated in salts of our own choice. We haven't compared this nucleus's calculated couplings with measured ones.", "Spin–orbit coupling is left out, which can move the gradients at and beside Pb and Os. In our tests it moved some heavy elements' by next to nothing, and Bi's in Bi₂Se₃ by over half.", "The gradients are those of the magnetic state, whose order, uneven filling of the orbitals or slight distortion can give a site a gradient or an asymmetry that the structure's symmetry forbids.", "The gradient at Os depends on how its open d shell is filled, which spin–orbit coupling, left out here, can change. In our tests on four salts of Fe with nearly degenerate d orbitals, the splittings were mostly 1.6 to 3 times too large.", "The remaining notes are on the crystal's structure and ground state.", "Without a U, the gap in r²SCAN+rVV10 of a compound with moments on an open d shell can be several times too narrow.", "The magnetic orders were compared without spin–orbit coupling, which is strong on Os, and can change which is lowest.", "r²SCAN+rVV10 can choose the wrong magnetic order, or give one to a crystal that really has none."], "caution": "The crystal's structure or ground state is in some doubt; see the notes after the results.", "values": {"sites": {"Os": {"isomer_shift_mm_per_s": 1.02, "quadrupole_coupling_mm_per_s": 18.06, "Vzz_1e21_V_per_m2": 25.4, "asymmetry": 0.21, "Vzz_axis": "at 15° to its shortest bond (to Br)", "contact_hyperfine_field_T": null}}}, "structure": {"cell": {"a": 9.954, "b": 8.431, "c": 11.024, "beta": 84.52}, "sites": [["Pb", "4e", 0, 0.0122, 0.25], ["Os", "4c", 0.25, 0.25, 0], ["Br", "8f", 0.0264, 0.332, 0.0894], ["Br", "8f", 0.1767, 0.2814, 0.7903], ["Br", "8f", 0.1786, 0.0337, 0.5033]], "relaxed_in": "r²SCAN+rVV10", "starting_structure": "a calculated one from the Alexandria database"}, "ground_state": {"method": "r²SCAN+rVV10", "program": "dft", "energy_above_hull_meV_per_atom": 6, "magnetic_order": "antiferromagnetic"}, "notes_on_the_results": {"notes": ["At Os the calculation gives a contact hyperfine field of size 40.8 T.", "By Löwdin's projections in the DFT code, Os's d orbitals hold 6.57 electrons, and dxy + dx²−y² − (dxz + dyz)/2 − dz² is +0.55, with z along the axis of Vzz. These counts move charge from anions to cations, so they compare only between sites with like neighbours, and to about 0.03 electron. A positive imbalance makes Vzz more positive, but uneven p orbitals, which aren't counted, often outweigh it.", "The remaining notes are on the crystal's structure and ground state.", "The crystal's relaxation moved far from the starting structure.", "The ground state's band edges weren't searched for again with spin–orbit coupling, so its gap with that may be too wide."]}, "run_times": {"this_property": ["r²SCAN+rVV10 single point with electric field gradients (32 atoms, 48 k-points, spin-polarised): 29 s on 16 vCPUs (Intel Xeon).", "r²SCAN+rVV10 single point (32 atoms, 48 k-points, spin-polarised): 96 s on 16 vCPUs (Intel Xeon).", "Together these used 33 vCPU-minutes."]}}